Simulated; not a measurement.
{"formula": "TaNi14Cu", "space_group": "P4/mmm", "property": "Bader charges", "method": {"name": "r²SCAN, with Bader's analysis of the density", "program": "our DFT code", "known_error": "In our tests on over 100 crystals, our DFT code's and VASP's mean charges of an element differed by 0.01 e in the median, and by about 0.3 e at most, in perchlorates, where our DFT code's match a calculation with all the electrons."}, "notes": ["Sites are numbered by element in the order of the structure's list, and are given only where an element's atoms differ by 0.05 e or more.", "A Bader charge is not an oxidation state: in a salt it's usually smaller, and in an alloy it also counts how the atoms share the space.", "Our own script averages the atoms' charges, and gives any maximum of the density on a bond between two like atoms of a non-metal or metalloid to those atoms.", "Electrons between the atoms, as in an electride, count as an atom's unless the density has a maximum there.", "The values leave out spin–orbit coupling.", "The remaining notes are on the crystal's structure and ground state.", "r²SCAN can give a metal moments that are too large, or that the real one lacks, and can choose the wrong order."], "caution": "The crystal's structure or ground state is in some doubt; see the notes after the results.", "values": {"mean_charges_e": {"Ta": 1.29, "Ni": -0.1, "Cu": 0.1}, "charges_of_unlike_sites_e": {"Ni1": 0.09, "Ni2": -0.04, "Ni3": -0.01, "Ni4": -0.23, "Ni5": -0.12}, "mean_basin_volumes_Å3": {"Ta": 12.2, "Ni": 10.9, "Cu": 10.6}}, "structure": {"cell": {"a": 4.997, "c": 7.032}, "sites": [["Ta", "1a", 0, 0, 0], ["Ni", "1b", 0, 0, 0.5], ["Ni", "1d", 0.5, 0.5, 0.5], ["Ni", "2e", 0, 0.5, 0.5], ["Ni", "2f", 0, 0.5, 0], ["Ni", "8r", 0.2523, 0.2523, 0.2568], ["Cu", "1c", 0.5, 0.5, 0]], "relaxed_in": "r²SCAN", "starting_structure": "a calculated one from the Alexandria database"}, "ground_state": {"method": "r²SCAN", "program": "our DFT code", "energy_above_hull_meV_per_atom": 54, "magnetic_order": "ferromagnetic", "kind_of_order_is_decided_in_this_method": false}, "notes_on_the_results": {"notes": ["The remaining notes are on the crystal's structure and ground state.", "The magnetic order is undecided, since the lowest states are too close to rank with confidence."]}, "run_times": {"this_property": ["Our DFT code, r²SCAN single point with Bader charges (16 atoms, 1,176 k-points, spin-polarised): 2.4 min on 16 vCPUs (Intel Xeon)."]}}